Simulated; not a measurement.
{"material": "amorphous Mg₁O₀.₈₆N₀.₁ on monolayer WS₂", "family": "amorphous insulators on monolayer channels", "design": {"channel": "WS2", "host": "Mg", "guest": null, "share": 0.2, "nitrogen": 0.1}, "what": "one periodic stack of amorphous Mg₁O₀.₈₆N₀.₁ and monolayer WS₂, with two interfaces", "formula": "Mg76W12H8N8O68S24", "method": "A stack is periodic, with one perfect trigonal prismatic sheet of 12 formula units between the two faces of a film of the insulator. The film was melted and quenched alone by the learned potential PET-MAD, with every mass set to 25 u, and four hydrogens on each face, which extra anions balance (two H₂O in an oxide). Restraints kept it within 21 Å, the anions apart, and each hydrogen on an anion near its face. That potential, with D3's dispersion, laid the sheet on the film and set the stack's height. Then r²SCAN+rVV10 relaxed its atoms for up to about eight steps at Γ, and r²SCAN at one other k-point lined up the sheet and the film's middle by the potentials at their atoms. The insulator's edges are medians over 6 cells of the glass alone, which PET-MAD quenched and r²SCAN relaxed. They are from PBE0 with 1/ε∞ of exact exchange, in one snapshot of PET-MAD's zero-point and 300 K vibrations. The sheet is cut from the 2H crystal, as r²SCAN+rVV10 relaxes that. Its edges are the free sheet's in HSE06, each moved as spin–orbit coupling moves r²SCAN's. The code is our DFT code, but for the crystal, the spin–orbit shifts and the glass's ε∞, which are VASP's.", "check_against_measurements": {"summary": "This method failed its check, against 20 barriers for holes by photoemission on MoS₂ and WS₂ of one or more layers. A change of insulator was 1.31 eV off (root mean square), where 0.5 was allowed and predicting no change gives 1.28. The values were 1.0 eV off, and the worst, one each of TiO₂ and ZnO, 2.5 eV. Three changes of channel on silica were 0.95 eV off, against 0.57. Six conduction edges by internal photoemission were from 0.4 eV too low to 1.4 eV too high. These figures are from before hydrogen was tethered to the anions in the melt. The channel's gap, which the barrier for electrons subtracts, is unchecked, as are the density, the permittivity and the bonds.", "properties": {}}, "caveats": ["The barriers rest on the dipoles of the film's faces, which the potential and the assumed amount of hydrogen set, and the standard errors leave that out. The potential feels no long-range field, and nothing keeps a film unpolarised. So a stack's barriers are for the film's middle, between faces whose own can differ by 2 eV. An insulator that is grown on a sheet may meet it quite differently, and its screening of the sheet's gap isn't included.", "A stack has a gap if r²SCAN gives it over 0.3 eV at its one k-point. The others are averaged in, and the mean is unsound if they are the majority.", "By our own rule, a cell is partly crystallised if its cations' strongest Bragg peak is over half a perfect crystal's. Glassy ones have 0.15 to 0.4 of it, and some lie between.", "The hybrid's gaps of these glasses can miss those of real films by about 2 eV either way. Silica's is 9.9 eV against a measured 8.9 (Afanas'ev and Stesmans, 2000).", "The quick quench leaves defects in some films, such as molecules of water, or silicon with under four anions."], "this_stack": {"electron_barrier_ev": 2.702, "hole_barrier_ev": -0.607, "r2scan_gap_at_one_k_point_ev": 0.094}, "mean_of_all_stacks": {"electron_barrier_ev": 2.098, "hole_barrier_ev": -0.003, "percent_with_a_gap": 56.25}, "partly_crystallised": false, "strongest_bragg_peak_of_the_cations": 0.151, "closest_pair_across_without_hydrogen": {"atoms": "S–O", "angstrom": 2.74}, "hydrogens_on_no_anion": 0, "oxygens_with_two_or_more_hydrogens": 0, "quench_ps": 15.6, "structure_from_learned_potential": {"lattice_angstrom": [[10.97, 0.0, 0.0], [-5.485, 9.5, 0.0], [0.0, 0.0, 26.061]], "sites_fractional": [["W", 0.1754, 0.6699, 0.0406], ["S", 0.8422, 0.3373, 0.9806], ["S", 0.8427, 0.3375, 0.1006], ["W", 0.343, 0.0037, 0.0398], ["S", 0.0096, 0.6705, 0.9808], ["S", 0.01, 0.6702, 0.101], ["W", 0.1764, 0.171, 0.0396], ["S", 0.8441, 0.8371, 0.9833], ["S", 0.8442, 0.8385, 0.1018], ["W", 0.3396, 0.5017, 0.0421], ["S", 0.0072, 0.1693, 0.9805], ["S", 0.0113, 0.171, 0.0999], ["W", 0.5098, 0.8383, 0.0421], ["S", 0.1753, 0.5024, 0.9809], ["S", 0.1736, 0.5035, 0.1013], ["W", 0.5091, 0.3387, 0.0406], ["S", 0.1756, 0.0026, 0.98], ["S", 0.1777, 0.0054, 0.0991], ["W", 0.6766, 0.67, 0.0425], ["S", 0.3418, 0.3393, 0.98], ["S", 0.3412, 0.3353, 0.1009], ["W", 0.8424, 0.0041, 0.0416], ["S", 0.5069, 0.6679, 0.9845], ["S", 0.5084, 0.6707, 0.1021], ["W", 0.6765, 0.1704, 0.041], ["S", 0.3439, 0.835, 0.9802], ["S", 0.3421, 0.8382, 0.1003], ["W", 0.8427, 0.5044, 0.0408], ["S", 0.5107, 0.1716, 0.9816], ["S", 0.5087, 0.171, 0.1002], ["W", 0.0107, 0.8364, 0.0412], ["S", 0.6765, 0.5062, 0.981], ["S", 0.6759, 0.503, 0.1013], ["W", 0.0087, 0.3367, 0.0405], ["S", 0.6758, 0.0028, 0.9814], ["S", 0.6762, 0.0049, 0.1017], ["O", 0.3245, 0.4273, 0.5796], ["O", 0.0778, 0.1354, 0.297], ["Mg", 0.4623, 0.4398, 0.5129], ["Mg", 0.4316, 0.8511, 0.3982], ["Mg", 0.9328, 0.7649, 0.6919], ["O", 0.7955, 0.151, 0.8331], ["N", 0.2081, 0.1001, 0.7607], ["Mg", 0.4157, 0.6084, 0.3467], ["O", 0.8507, 0.8357, 0.2667], ["Mg", 0.2279, 0.2919, 0.7728], ["Mg", 0.2577, 0.3868, 0.8753], ["Mg", 0.2412, 0.0218, 0.6142], ["O", 0.5049, 0.427, 0.7427], ["O", 0.2896, 0.2053, 0.6513], ["Mg", 0.3523, 0.3239, 0.4136], ["O", 0.7546, 0.3694, 0.7907], ["Mg", 0.5968, 0.6494, 0.4261], ["O", 0.0414, 0.4672, 0.4153], ["O", 0.2807, 0.3672, 0.4735], ["O", 0.706, 0.0223, 0.2849], ["O", 0.0126, 0.305, 0.5047], ["O", 0.6514, 0.1246, 0.5704], ["Mg", 0.0461, 0.9323, 0.7956], ["O", 0.7528, 0.7286, 0.7109], ["Mg", 0.4109, 0.2201, 0.7159], ["Mg", 0.6346, 0.8271, 0.6907], ["O", 0.7778, 0.7987, 0.4449], ["Mg", 0.4718, 0.5348, 0.8057], ["O", 0.1861, 0.9195, 0.8456], ["O", 0.8861, 0.7583, 0.5602], ["O", 0.0673, 0.5905, 0.3172], ["O", 0.0899, 0.3054, 0.8265], ["Mg", 0.4706, 0.7493, 0.8959], ["Mg", 0.2153, 0.9597, 0.3727], ["O", 0.4436, 0.1377, 0.4939], ["O", 0.5461, 0.9384, 0.4678], ["Mg", 0.1127, 0.077, 0.6956], ["O", 0.8378, 0.0251, 0.5313], ["O", 0.9107, 0.3995, 0.7043], ["Mg", 0.7412, 0.7482, 0.7823], ["Mg", 0.4346, 0.7645, 0.7981], ["Mg", 0.5778, 0.1235, 0.6397], ["Mg", 0.4872, 0.9938, 0.3023], ["Mg", 0.4676, 0.356, 0.6177], ["Mg", 0.5671, 0.1291, 0.4415], ["Mg", 0.0655, 0.9531, 0.2847], ["N", 0.6222, 0.6667, 0.3417], ["Mg", 0.4674, 0.6343, 0.5943], ["N", 0.2304, 0.8822, 0.5517], ["Mg", 0.0295, 0.1257, 0.4963], ["Mg", 0.4382, 0.7309, 0.4957], ["Mg", 0.5812, 0.3684, 0.8093], ["O", 0.8506, 0.598, 0.6467], ["Mg", 0.2499, 0.6452, 0.6974], ["O", 0.3682, 0.3296, 0.8329], ["Mg", 0.3201, 0.8015, 0.6111], ["O", 0.0069, 0.8491, 0.3543], ["O", 0.6638, 0.7818, 0.8902], ["Mg", 0.5982, 0.1048, 0.8238], ["Mg", 0.8389, 0.0954, 0.6706], ["Mg", 0.9286, 0.9429, 0.5876], ["O", 0.0519, 0.9187, 0.6461], ["O", 0.5597, 0.5537, 0.6386], ["O", 0.7996, 0.5238, 0.3552], ["O", 0.2598, 0.7667, 0.218], ["O", 0.5475, 0.71, 0.7607], ["O", 0.27, 0.9351, 0.3008], ["Mg", 0.1767, 0.7619, 0.4847], ["Mg", 0.9152, 0.5331, 0.759], ["O", 0.4699, 0.3405, 0.2946], ["O", 0.5333, 0.9118, 0.8483], ["Mg", 0.6408, 0.8236, 0.2972], ["Mg", 0.1735, 0.2554, 0.6074], ["O", 0.6663, 0.5749, 0.8276], ["O", 0.4287, 0.7863, 0.3187], ["O", 0.2154, 0.6036, 0.4997], ["Mg", 0.7574, 0.111, 0.3542], ["O", 0.4882, 0.1352, 0.7674], ["Mg", 0.4411, 0.5535, 0.7026], ["Mg", 0.1841, 0.5039, 0.8009], ["Mg", 0.0793, 0.1948, 0.3692], ["Mg", 0.8694, 0.4382, 0.3014], ["Mg", 0.4571, 0.9863, 0.5321], ["Mg", 0.0391, 0.7501, 0.598], ["Mg", 0.6738, 0.3003, 0.5345], ["O", 0.0662, 0.9735, 0.4653], ["O", 0.4686, 0.8193, 0.5646], ["O", 0.3784, 0.9842, 0.6502], ["O", 0.5892, 0.2994, 0.6693], ["O", 0.1295, 0.1042, 0.5591], ["Mg", 0.594, 0.4685, 0.3448], ["Mg", 0.7401, 0.9527, 0.4645], ["O", 0.5884, 0.4074, 0.5562], ["Mg", 0.9211, 0.1443, 0.271], ["Mg", 0.9409, 0.9328, 0.4065], ["O", 0.5192, 0.204, 0.8625], ["Mg", 0.2358, 0.5025, 0.4322], ["Mg", 0.9373, 0.1314, 0.7919], ["Mg", 0.9365, 0.4816, 0.6348], ["Mg", 0.0538, 0.3432, 0.6964], ["Mg", 0.9116, 0.7809, 0.4888], ["O", 0.3029, 0.7864, 0.7551], ["O", 0.1507, 0.9946, 0.2162], ["Mg", 0.0368, 0.6488, 0.388], ["N", 0.6519, 0.0504, 0.7005], ["O", 0.7481, 0.3521, 0.245], ["Mg", 0.2373, 0.7403, 0.2914], ["Mg", 0.3363, 0.1235, 0.8202], ["Mg", 0.6684, 0.9465, 0.5752], ["Mg", 0.7054, 0.2542, 0.7262], ["N", 0.2501, 0.4072, 0.3597], ["O", 0.2412, 0.149, 0.3781], ["O", 0.5435, 0.6414, 0.5184], ["Mg", 0.7228, 0.5953, 0.5882], ["Mg", 0.5546, 0.285, 0.2461], ["Mg", 0.0885, 0.4387, 0.3439], ["Mg", 0.7586, 0.4742, 0.43], ["O", 0.5605, 0.4472, 0.4244], ["Mg", 0.8217, 0.7102, 0.3291], ["O", 0.4299, 0.71, 0.6606], ["Mg", 0.2796, 0.2649, 0.3109], ["O", 0.9908, 0.1509, 0.7203], ["O", 0.2348, 0.8153, 0.412], ["N", 0.3485, 0.5905, 0.8503], ["Mg", 0.6695, 0.5205, 0.6904], ["O", 0.041, 0.5491, 0.8147], ["Mg", 0.9877, 0.4855, 0.4977], ["Mg", 0.9101, 0.2745, 0.4385], ["O", 0.7493, 0.3031, 0.4601], ["Mg", 0.2034, 0.4332, 0.5285], ["Mg", 0.1488, 0.7522, 0.801], ["O", 0.9524, 0.6331, 0.4625], ["Mg", 0.8788, 0.2296, 0.5624], ["Mg", 0.4393, 0.9669, 0.7208], ["Mg", 0.3045, 0.9609, 0.2231], ["O", 0.9954, 0.2541, 0.625], ["O", 0.4249, 0.6723, 0.4208], ["Mg", 0.7338, 0.9585, 0.8546], ["O", 0.5597, 0.0587, 0.3721], ["Mg", 0.9019, 0.3532, 0.8332], ["N", 0.8914, 0.0943, 0.4102], ["O", 0.9117, 0.2817, 0.3214], ["O", 0.9903, 0.744, 0.7618], ["O", 0.1339, 0.6534, 0.6381], ["O", 0.8728, 0.9358, 0.8116], ["Mg", 0.7066, 0.1614, 0.228], ["N", 0.239, 0.4658, 0.7303], ["O", 0.7701, 0.9235, 0.6309], ["O", 0.8777, 0.4155, 0.5627], ["Mg", 0.2342, 0.0446, 0.5084], ["O", 0.5032, 0.0892, 0.2343], ["O", 0.8773, 0.1716, 0.2023], ["H", 0.9391, 0.247, 0.1803], ["H", 0.2526, 0.7081, 0.1898], ["H", 0.84, 0.8093, 0.2311], ["H", 0.1135, 0.016, 0.1867], ["H", 0.7238, 0.7716, 0.9143], ["H", 0.6787, 0.6075, 0.8625], ["H", 0.5198, 0.2166, 0.899], ["H", 0.1707, 0.903, 0.8819]]}, "structure_after_r2scan": {"lattice_angstrom": [[10.97, 0.0, 0.0], [-5.485, 9.5, 0.0], [0.0, 0.0, 26.061]], "sites_fractional": [["W", 0.1437, 0.5958, 0.0411], ["S", 0.8101, 0.264, 0.9823], ["S", 0.8121, 0.2672, 0.1026], ["W", 0.3121, 0.9322, 0.0421], ["S", 0.9772, 0.5978, 0.9815], ["S", 0.9796, 0.5972, 0.1025], ["W", 0.1451, 0.0979, 0.0421], ["S", 0.8135, 0.765, 0.9833], ["S", 0.8127, 0.7644, 0.103], ["W", 0.3113, 0.4314, 0.0425], ["S", 0.9772, 0.0969, 0.9821], ["S", 0.9795, 0.0983, 0.1026], ["W", 0.4801, 0.7651, 0.0423], ["S", 0.1445, 0.4285, 0.9812], ["S", 0.1444, 0.4316, 0.1024], ["W", 0.4781, 0.2652, 0.0424], ["S", 0.1448, 0.9311, 0.9821], ["S", 0.1458, 0.9312, 0.1023], ["W", 0.6453, 0.5983, 0.0428], ["S", 0.3114, 0.265, 0.9818], ["S", 0.3113, 0.265, 0.1025], ["W", 0.8116, 0.9312, 0.043], ["S", 0.4783, 0.5967, 0.9827], ["S", 0.4781, 0.5982, 0.1029], ["W", 0.6444, 0.0995, 0.0438], ["S", 0.3123, 0.7649, 0.9815], ["S", 0.311, 0.7628, 0.1007], ["W", 0.812, 0.4319, 0.0423], ["S", 0.4794, 0.0986, 0.9827], ["S", 0.4757, 0.0981, 0.1032], ["W", 0.9796, 0.764, 0.0427], ["S", 0.6451, 0.4321, 0.9822], ["S", 0.6452, 0.4313, 0.1028], ["W", 0.9777, 0.2643, 0.0424], ["S", 0.6464, 0.9364, 0.9839], ["S", 0.6449, 0.9314, 0.1036], ["O", 0.3221, 0.4444, 0.5797], ["O", 0.0907, 0.1454, 0.2997], ["Mg", 0.4661, 0.4672, 0.5184], ["Mg", 0.445, 0.8686, 0.3996], ["Mg", 0.9299, 0.7778, 0.6906], ["O", 0.7917, 0.1537, 0.8352], ["N", 0.2058, 0.1127, 0.7617], ["Mg", 0.4241, 0.6239, 0.3431], ["O", 0.9249, 0.8178, 0.2544], ["Mg", 0.2273, 0.3055, 0.7727], ["Mg", 0.2458, 0.3932, 0.8749], ["Mg", 0.2387, 0.0372, 0.6131], ["O", 0.5063, 0.4388, 0.7463], ["O", 0.2872, 0.2202, 0.6522], ["Mg", 0.3755, 0.3495, 0.4141], ["O", 0.7554, 0.3753, 0.7928], ["Mg", 0.618, 0.6736, 0.4147], ["O", 0.051, 0.4835, 0.413], ["O", 0.3023, 0.4004, 0.4722], ["O", 0.7344, 0.0403, 0.2828], ["O", 0.0181, 0.32, 0.5041], ["O", 0.6527, 0.1392, 0.5707], ["Mg", 0.0454, 0.9438, 0.7959], ["O", 0.7496, 0.742, 0.7101], ["Mg", 0.4078, 0.2304, 0.716], ["Mg", 0.6375, 0.8434, 0.6913], ["O", 0.7826, 0.8171, 0.445], ["Mg", 0.476, 0.5453, 0.8123], ["O", 0.1833, 0.9294, 0.8463], ["O", 0.8873, 0.7776, 0.5581], ["O", 0.0838, 0.6094, 0.315], ["O", 0.0818, 0.317, 0.8272], ["Mg", 0.4637, 0.757, 0.8982], ["Mg", 0.2213, 0.9792, 0.3771], ["O", 0.4486, 0.1514, 0.4913], ["O", 0.5549, 0.9541, 0.4689], ["Mg", 0.1109, 0.0921, 0.6957], ["O", 0.8412, 0.0415, 0.5308], ["O", 0.9075, 0.413, 0.7042], ["Mg", 0.747, 0.754, 0.7818], ["Mg", 0.4336, 0.7764, 0.8003], ["Mg", 0.5757, 0.1367, 0.6394], ["Mg", 0.4913, 0.0199, 0.3056], ["Mg", 0.4677, 0.3685, 0.619], ["Mg", 0.5787, 0.1477, 0.4413], ["Mg", 0.1003, 0.9748, 0.2829], ["N", 0.6397, 0.6907, 0.3334], ["Mg", 0.4596, 0.6492, 0.6001], ["N", 0.2298, 0.8982, 0.5511], ["Mg", 0.0306, 0.1376, 0.4952], ["Mg", 0.4536, 0.7448, 0.4978], ["Mg", 0.5793, 0.3724, 0.8073], ["O", 0.8476, 0.6149, 0.6441], ["Mg", 0.2497, 0.6589, 0.6976], ["O", 0.3626, 0.3393, 0.836], ["Mg", 0.3137, 0.8205, 0.61], ["O", 0.0189, 0.8677, 0.3544], ["O", 0.6589, 0.7937, 0.8998], ["Mg", 0.5968, 0.116, 0.8271], ["Mg", 0.8388, 0.1092, 0.67], ["Mg", 0.9288, 0.9599, 0.5867], ["O", 0.0498, 0.9341, 0.646], ["O", 0.5512, 0.5625, 0.6418], ["O", 0.8159, 0.5452, 0.3507], ["O", 0.264, 0.799, 0.2157], ["O", 0.5528, 0.7202, 0.7689], ["O", 0.2821, 0.9603, 0.3003], ["Mg", 0.1865, 0.7783, 0.4839], ["Mg", 0.9122, 0.5419, 0.76], ["O", 0.486, 0.3628, 0.2896], ["O", 0.5278, 0.9214, 0.8526], ["Mg", 0.6321, 0.8437, 0.2959], ["Mg", 0.1734, 0.2708, 0.6066], ["O", 0.6745, 0.5843, 0.8315], ["O", 0.4382, 0.8085, 0.317], ["O", 0.2266, 0.6219, 0.4974], ["Mg", 0.7764, 0.1313, 0.3522], ["O", 0.4875, 0.148, 0.7695], ["Mg", 0.444, 0.568, 0.7073], ["Mg", 0.1825, 0.5181, 0.801], ["Mg", 0.1038, 0.2111, 0.3723], ["Mg", 0.8869, 0.4667, 0.2959], ["Mg", 0.4592, 0.0013, 0.5312], ["Mg", 0.0336, 0.7626, 0.5964], ["Mg", 0.6785, 0.3196, 0.5346], ["O", 0.0744, 0.9917, 0.4615], ["O", 0.4644, 0.8345, 0.5662], ["O", 0.3756, 0.001, 0.6517], ["O", 0.5882, 0.3117, 0.6709], ["O", 0.1337, 0.121, 0.5577], ["Mg", 0.6115, 0.4911, 0.3391], ["Mg", 0.7484, 0.9729, 0.4632], ["O", 0.5878, 0.4213, 0.5575], ["Mg", 0.9452, 0.1656, 0.2708], ["Mg", 0.941, 0.9452, 0.4035], ["O", 0.5165, 0.2161, 0.865], ["Mg", 0.2497, 0.5256, 0.4296], ["Mg", 0.9345, 0.1364, 0.7933], ["Mg", 0.9326, 0.4971, 0.6342], ["Mg", 0.0515, 0.3564, 0.6965], ["Mg", 0.9207, 0.7984, 0.4869], ["O", 0.3018, 0.7973, 0.757], ["O", 0.219, 0.0813, 0.2181], ["Mg", 0.0487, 0.6668, 0.3859], ["N", 0.6503, 0.0626, 0.7014], ["O", 0.7686, 0.3837, 0.2376], ["Mg", 0.2478, 0.765, 0.2899], ["Mg", 0.3323, 0.1347, 0.8215], ["Mg", 0.6673, 0.956, 0.5729], ["Mg", 0.7038, 0.2662, 0.7263], ["N", 0.2627, 0.4258, 0.3576], ["O", 0.2693, 0.1751, 0.3781], ["O", 0.5636, 0.6682, 0.5327], ["Mg", 0.7095, 0.6243, 0.5842], ["Mg", 0.5736, 0.3094, 0.2416], ["Mg", 0.0955, 0.4513, 0.3417], ["Mg", 0.772, 0.4927, 0.4258], ["O", 0.5814, 0.4746, 0.4173], ["Mg", 0.844, 0.7306, 0.3205], ["O", 0.4345, 0.7286, 0.6662], ["Mg", 0.2963, 0.2817, 0.3091], ["O", 0.9868, 0.1632, 0.7217], ["O", 0.2477, 0.8323, 0.411], ["N", 0.3427, 0.5983, 0.8532], ["Mg", 0.6701, 0.5328, 0.6885], ["O", 0.0382, 0.561, 0.8163], ["Mg", 0.9913, 0.5016, 0.4971], ["Mg", 0.921, 0.2937, 0.4378], ["O", 0.7597, 0.3231, 0.4595], ["Mg", 0.2073, 0.449, 0.526], ["Mg", 0.1452, 0.7636, 0.801], ["O", 0.962, 0.6508, 0.4605], ["Mg", 0.8815, 0.2436, 0.5618], ["Mg", 0.4367, 0.9775, 0.7213], ["Mg", 0.3322, 0.9972, 0.2228], ["O", 0.9942, 0.2637, 0.6255], ["O", 0.4453, 0.6917, 0.4194], ["Mg", 0.7264, 0.9581, 0.8549], ["O", 0.5792, 0.0761, 0.3723], ["Mg", 0.9051, 0.3577, 0.8323], ["N", 0.9057, 0.1158, 0.4091], ["O", 0.9171, 0.303, 0.3143], ["O", 0.982, 0.7532, 0.7629], ["O", 0.1327, 0.668, 0.639], ["O", 0.8703, 0.94, 0.8143], ["Mg", 0.7366, 0.1911, 0.234], ["N", 0.2371, 0.4783, 0.7315], ["O", 0.7675, 0.9372, 0.6304], ["O", 0.882, 0.4299, 0.5621], ["Mg", 0.2399, 0.0624, 0.5068], ["O", 0.5301, 0.1135, 0.237], ["O", 0.9093, 0.2084, 0.2021], ["H", 0.9688, 0.3022, 0.1894], ["H", 0.2588, 0.7377, 0.1888], ["H", 0.9091, 0.7779, 0.2208], ["H", 0.1747, 0.1089, 0.1927], ["H", 0.679, 0.7201, 0.8919], ["H", 0.738, 0.5912, 0.8582], ["H", 0.5176, 0.2417, 0.9002], ["H", 0.1704, 0.9104, 0.8826]]}, "definitions": "The barrier for holes is the channel's valence edge less the insulator's, and that for electrons is the insulator's conduction edge less the channel's. By our own rule, the glass's valence edge passes over one filled level for every 20 anions, which in oxides usually puts it 0.2 to 0.7 eV under the highest, and with nitrogen can put it further. Its conduction edge passes over up to as many empty levels that are spread over fewer than ten atoms.", "run_times": ["r²SCAN and HSE06 on the channel in our DFT code, 2 runs (3 to 12 atoms): 22 to 28 s each on 16 vCPUs (AMD EPYC, Intel Xeon).", "melt, quench and vibrations of the glass with PET-MAD, 6 runs (133 atoms): 2,557 to 3,021 s each on 4 vCPUs (AMD EPYC).", "r²SCAN relaxation of the glass in our DFT code, 6 runs (133 atoms): 213 to 528 s each on 16 vCPUs (AMD EPYC).", "levels of the glass in our DFT code, once with HSE06 and twice with dielectric-dependent PBE0, 6 runs (133 atoms): 305 to 602 s each on 16 vCPUs (AMD EPYC).", "melt and quench of the film with PET-MAD, 16 runs (160 atoms): 2,472 to 3,070 s each on 4 vCPUs (AMD EPYC).", "relaxation of the sheet on the film with PET-MAD and D3, 16 runs (196 atoms): 416 to 879 s each on 4 vCPUs (AMD EPYC).", "r²SCAN+rVV10 relaxation of the stack in our DFT code, 16 runs (196 atoms): 78 to 167 s each on 16 vCPUs (AMD EPYC, Intel Xeon)."]}